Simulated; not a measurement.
{"property": "formation energy and charge levels of a defect in a 2D semiconductor or insulator", "host": "monolayer MoS₂ (2H)", "formula": "MoS2", "defect": "Ni on a site of Mo", "symbol": "Ni_Mo", "series": ["Atoms on a site of Mo, in monolayer MoS₂, with what is put in changing", "Monolayers with Ni on the site of a cation, with the host changing", "Ni_Mo in monolayer MoS₂, with the biaxial strain changing"], "method": "Plane-wave PAW DFT in our DFT code, on a free-standing monolayer that repeats only in its plane, with no symmetry and no vibrations. r²SCAN+rVV10 made 105 rough relaxations in a cell of 48 sites at one k-point, from different sites, remade bonds, random moves and net spins, and from the lowest neutral shapes among 120 relaxations in the learned potential PET-MAD and in another. r²SCAN+rVV10 relaxed the lowest few at each charge in the main cell of 108 sites at Γ, and HSE06, which has no dispersion here, relaxed the lowest few of those, and each charge's shape at the next. r²SCAN+rVV10 also tried HSE06's lowest. rev-vdW-DF2 relaxed only r²SCAN+rVV10's lowest, or failing that HSE06's. Each of these three functionals has its own lattice, which is held. Forces were brought under 0.025 eV/Å. The charges from −2 to +2 were tried. The screened hybrid is a single point on HSE06's structure. It is r²SCAN with a share of exact exchange that follows the sheet's calculated screening, from 6% at short range to 100% at long range. Spin–orbit coupling is only in the values that name it, which are single points with any moment along the normal. Each listed charge's lowest state in the main cell was tested by our DFT code's search for lower electronic states. A charged cell is corrected to a lone defect by our own form of the dielectric-slab correction (after Komsa and others, Phys. Rev. X 4, 031044), with r²SCAN+rVV10's static polarisabilities and the far atoms' potentials.", "lab_check_and_known_error": "This kind missed its lab check for levels, sites and ionisation energies, and passed it for the type of doping. The levels were measured by tunnelling in Mo and W dichalcogenides on substrates, while these sheets are free, and are themselves uncertain by 0.1 to 0.35 eV. With spin–orbit shifts added, HSE06's one-electron levels missed 21 measured depths by 0.30 eV on average (14% of the gap, against a mark of 10%), mostly by being shallower, and ordered 87% of clearly different pairs rightly. Its charge transition levels missed 12 by 0.29 eV (15%), the screened hybrid's by 0.27 (14%), and both ordered only 55% rightly. HSE06 had the measured type of doping in 24 of 26 cases, and the site, shape or spin in 10 of 14, some of them measured on thicker crystals, and two hosts' ionisation energies missed by 3% on average. Before doubtful measurements were set aside those were 25 of 29, 10 of 15 and, for three hosts, 6%. No formation energy was checked against a measurement. In r²SCAN+rVV10, and mostly in Mo and W dichalcogenides, a cell about twice as large moved formation energies and levels by 0.02 eV on average (under 1% of the mean energy or gap), though a shallow carrier's can move by 0.2. In that functional VASP repeated 49 formation energies to 0.02 eV on average (0.7% of their mean size), and 99 levels to under 0.01 eV (0.3% of the gap). In 59 cases from across this kind, a search with three times the starts found an HSE06 state that was over 0.1 eV lower (4% of a typical gap) at 10 of 195 charges, by up to 0.85 eV, though at none in a Mo or W dichalcogenide.", "definitions": "A defect counts as named while its guests stay near their sites and no other atom leaves its own by most of a bond. Other defects of the same atoms, such as swaps, weren't searched in full. Charge transition levels are thermodynamic, between the lowest shapes and spins found at each charge, and include the weakly screened energy of charging a sheet in vacuum. Of the band gaps, only the screened hybrid's and G₀W₀'s have that energy too, so a level just beyond another method's edge (a negative depth) can be inside a free sheet's gap. The screened hybrid's depths can be a few tenths of an eV too large, as its gap is mostly wider than G₀W₀'s and lacks spin–orbit coupling. A substrate or a dielectric would narrow the gap, and make donors and acceptors shallower. A carrier spreads over the cell if its mean weight on the outer half of the atoms is over 60% of that on all. A charge that is only such a carrier isn't counted, and a method that doesn't hold a charge has no value for its levels. A defect that is positive at mid-gap acts as a donor, and one that is negative as an acceptor, while a neutral one may still be a deep trap. There two charges are given where a level lies within 0.1 eV, and a neutral defect's spread carrier counts as given up. The screening length is 2π times the in-plane polarisability. One-electron levels are Kohn–Sham eigenvalues above that method's valence band, aligned by the far atoms with no charge correction. They're among the ten bands on either side of the last filled one, less those that spread over the cell. Without spin or spin–orbit coupling each holds two electrons. HSE06's solid reservoirs have r²SCAN+rVV10's cells, which are scaled to its own minimum unless they hold layers, chains or molecules. In a limit that is rich in one of the host's elements, the monolayer sets the other's, and no further compound is considered. A method in which the monolayer is unstable against its elements has no such limits. Heights count from the bent sheet, and nearest atoms are in Å from the defect's middle, with z along the normal. Moments are Hirshfeld's. A small v is a vacancy.", "notes": ["The functionals differ over magnetic metals, and HSE06 suits them least, so formation energies from metallic Ni are less sure, though the levels don't rest on that. In HSE06, r²SCAN+rVV10 and rev-vdW-DF2 that metal has 0.9, 0.7 and 0.6 μB, and a cohesion of 3.4, 4.8 and 4.9 eV an atom.", "Ni_Mo(+1) has another spin within 0.05 eV in HSE06, so its spin is undecided.", "Ni_Mo(0) has another spin within 0.05 eV in HSE06, so its spin is undecided.", "Ni_Mo(0) has opposed moments in HSE06, which favours them, so it may be a broken-symmetry stand-in for the true spin state. Its largest moment is 0.4 μB there, and 0.3 in r²SCAN+rVV10.", "Ni_Mo(-1) is counted, in r²SCAN+rVV10 and the runs that start from it, with a net spin of 1 μB and another shape. There: One Ni lies 0.25 Å along the normal and 0.56 Å sideways from a site of Mo, with 5 S at 2.20 (×4) and 2.38 Å and 4 Mo at 2.76 (×2), 3.29 and 3.32 Å. From it, that site's other neighbours are 1 S at 3.29 Å.", "Ni_Mo(-2) is counted, in r²SCAN+rVV10 and the runs that start from it, with a net spin of 0 μB and another shape. There: One Ni lies 0.26 Å along the normal and 0.57 Å sideways from a site of Mo, with 5 S at 2.20 (×4) and 2.33 Å and 4 Mo at 2.76 (×2) and 3.33 (×2) Å. From it, that site's other neighbours are 1 S at 3.27 Å.", "Ni_Mo(-2) has another spin within 0.05 eV in HSE06, so its spin is undecided.", "In HSE06 the level to the charge +2 lies well inside the valence band, and isn't listed."], "host_values": {"lattice_constants_Å": {"HSE06": [3.15], "r²SCAN+rVV10": [3.172], "rev-vdW-DF2": [3.17]}, "bonds_in_HSE06_Å": {"Mo–S": [2.39]}, "band_gap_eV": {"HSE06": 2.22, "screened hybrid": 2.75, "r²SCAN+rVV10": 1.77, "rev-vdW-DF2": 1.73, "r²SCAN+rVV10 with spin–orbit coupling": 1.73, "G₀W₀ from r²SCAN, on HSE06's structure": 2.49}, "valence_band_from_the_vacuum_eV": {"HSE06": -6.38, "screened hybrid": -6.66, "r²SCAN+rVV10": -6.16, "rev-vdW-DF2": -6.16, "r²SCAN+rVV10 with spin–orbit coupling": -6.12}, "static_screening_length_in_r²SCAN+rVV10_Å": 42.2, "formation_energy_eV_per_formula_unit": {"HSE06": -2.92, "r²SCAN+rVV10": -2.78, "rev-vdW-DF2": -2.68}}, "formation_energy_when_neutral_eV": {"from fcc Ni and bcc Mo": {"HSE06": 5.03, "r²SCAN+rVV10": 4.65, "rev-vdW-DF2": 4.57}, "on the two limits": "They are lower bounds, since a guest's own compounds with the host's elements may form first, which can raise them by several eV.", "Mo-rich, with Ni from fcc Ni": {"HSE06": 5.03, "r²SCAN+rVV10": 4.65, "rev-vdW-DF2": 4.57}, "S-rich, with Ni from fcc Ni": {"HSE06": 2.1, "r²SCAN+rVV10": 1.88, "rev-vdW-DF2": 1.9}}, "charge_with_the_Fermi_level_at_mid_gap": {"HSE06": "0", "screened hybrid": "0", "r²SCAN+rVV10": "0", "rev-vdW-DF2": "0"}, "charges_stable_within_the_gap": {"HSE06": [1, 0, -1], "screened hybrid": [1, 0, -1]}, "charge_transition_levels": [{"transition": "(+1/0)", "from_the_vacuum_eV": {"HSE06": -6.01, "screened hybrid": -5.99, "r²SCAN+rVV10": -5.98, "rev-vdW-DF2": -5.98, "r²SCAN+rVV10 with spin–orbit coupling": -5.98}, "above_the_valence_band_eV": {"HSE06": 0.36, "screened hybrid": 0.67, "r²SCAN+rVV10": 0.18, "rev-vdW-DF2": 0.18, "r²SCAN+rVV10 with spin–orbit coupling": 0.14}, "below_the_conduction_band_eV": {"HSE06": 1.86, "screened hybrid": 2.08, "r²SCAN+rVV10": 1.59, "rev-vdW-DF2": 1.55, "r²SCAN+rVV10 with spin–orbit coupling": 1.58}}, {"transition": "(0/-1)", "caution": "Some of these results are doubtful; see the notes after them.", "from_the_vacuum_eV": {"HSE06": -5.04, "screened hybrid": -4.92, "r²SCAN+rVV10": -4.88, "rev-vdW-DF2": -4.94, "r²SCAN+rVV10 with spin–orbit coupling": -4.88}, "above_the_valence_band_eV": {"HSE06": 1.33, "screened hybrid": 1.74, "r²SCAN+rVV10": 1.28, "rev-vdW-DF2": 1.22, "r²SCAN+rVV10 with spin–orbit coupling": 1.24}, "below_the_conduction_band_eV": {"HSE06": 0.89, "screened hybrid": 1.01, "r²SCAN+rVV10": 0.49, "rev-vdW-DF2": 0.51, "r²SCAN+rVV10 with spin–orbit coupling": 0.49}, "notes_on_the_results": {"caution": ["At the charge -1, r²SCAN+rVV10 has another shape or spin than HSE06, and rev-vdW-DF2 starts from that."]}}, {"transition": "(-1/-2)", "from_the_vacuum_eV": {"HSE06": -3.8, "screened hybrid": -3.76, "r²SCAN+rVV10": -3.95, "rev-vdW-DF2": -4.01, "r²SCAN+rVV10 with spin–orbit coupling": -3.95}, "above_the_valence_band_eV": {"HSE06": 2.58, "screened hybrid": 2.9, "r²SCAN+rVV10": 2.21, "rev-vdW-DF2": 2.15, "r²SCAN+rVV10 with spin–orbit coupling": 2.18}, "below_the_conduction_band_eV": {"HSE06": -0.35, "screened hybrid": -0.15, "r²SCAN+rVV10": -0.44, "rev-vdW-DF2": -0.42, "r²SCAN+rVV10 with spin–orbit coupling": -0.45}, "notes_on_the_results": {"caution": ["At the charge -1, r²SCAN+rVV10 has another shape or spin than HSE06, and rev-vdW-DF2 starts from that. At the charge -2, r²SCAN+rVV10 has another shape or spin than HSE06, and rev-vdW-DF2 starts from that."]}}], "agreement_of_the_methods": "HSE06, r²SCAN+rVV10 and rev-vdW-DF2 agree on the sign of the formation energy from the elements, and span 0.46 eV, or 9% of the largest. HSE06, screened hybrid, r²SCAN+rVV10 and rev-vdW-DF2 agree on its charge at mid-gap. From the vacuum, the 4 functionals' (+1/0) levels span 0.03 eV, or 1% of HSE06's gap. From the vacuum, the 4 functionals' (0/-1) levels span 0.16 eV, or 7% of HSE06's gap. From the vacuum, the 4 functionals' (-1/-2) levels span 0.25 eV, or 11% of HSE06's gap.", "states": [{"charge": 1, "method": "HSE06", "net_spin_μB": 1, "structure": "One Ni lies 0.22 Å along the normal and 0.49 Å sideways from a site of Mo, with 5 S at 2.20 (×2), 2.23 (×2) and 2.43 Å and 4 Mo at 2.78, 2.81, 3.15 and 3.30 Å. From it, that site's other neighbours are 1 S at 3.26 Å.", "largest_moments_μB": ["Mo 0.39", "Mo 0.37", "Mo 0.10", "Ni 0.07"], "Bader_charges_e": ["Ni +0.53"], "one_electron_levels_in_the_gap_eV": {"HSE06": ["0.00: up, filled, 75% on S, 20% on Mo, 5% on Ni", "0.19: up, filled, 63% on Mo, 34% on S", "1.07: up, empty, 58% on Mo, 38% on S", "1.28: up, empty, 47% on Mo, 37% on S, 17% on Ni", "1.94: up, empty, 53% on S, 33% on Ni, 14% on Mo", "1.07: down, empty, 61% on Mo, 34% on S, 5% on Ni", "1.35: down, empty, 47% on Mo, 39% on S, 15% on Ni", "1.43: down, empty, 61% on Mo, 31% on S, 8% on Ni", "2.02: down, empty, 56% on S, 35% on Ni, 10% on Mo"], "r²SCAN+rVV10 with spin–orbit coupling": ["0.01: filled", "0.18: filled", "0.60 (×2): empty", "0.83 (×2): empty", "0.89: empty", "1.13: empty", "1.21: empty"]}, "charge_correction_eV": 0.74, "nearest_atoms": ["Ni 0.00 0.00 -0.23", "S 0.09 2.19 -1.28", "S 1.52 -0.35 1.36", "S -1.60 -0.51 -1.65", "S 1.66 -0.44 -1.61", "S -1.47 -0.44 1.39", "S 0.08 2.56 1.79", "Mo -1.56 -2.30 -0.10", "Mo 1.67 -2.26 -0.09", "Mo -3.11 0.45 -0.03", "Mo -1.45 3.26 0.17", "Mo 3.25 0.51 -0.02", "Mo 1.66 3.27 0.15", "S 0.07 -3.19 -1.63", "S 0.06 -3.15 1.46"], "next_states_found": [{"higher_by_eV": {"HSE06": 0.04}, "net_spin_μB": 3, "structure": "One Ni lies 0.13 Å sideways from a site of Mo, with 6 S at 2.38 (×2), 2.41 (×2) and 2.43 (×2) Å and 6 Mo at 3.08 (×2), 3.15 (×2) and 3.31 (×2) Å."}, {"higher_by_eV": {"HSE06": 0.11}, "net_spin_μB": 3, "structure": "One Ni lies 0.44 Å sideways from a site of Mo, with 6 S at 2.22 (×4), 2.59 and 2.72 Å and 4 Mo at 2.83 (×2) and 3.25 (×2) Å."}]}, {"charge": 0, "method": "HSE06", "net_spin_μB": 0, "structure": "One Ni lies 0.22 Å along the normal and 0.53 Å sideways from a site of Mo, with 5 S at 2.21 (×4) and 2.41 Å and 4 Mo at 2.77 (×2) and 3.26 (×2) Å. From it, that site's other neighbours are 1 S at 3.25 Å.", "largest_moments_μB": ["Mo -0.41", "Mo 0.41", "Mo -0.33", "Mo 0.32"], "Bader_charges_e": ["Ni +0.55"], "one_electron_levels_in_the_gap_eV": {"HSE06": ["0.21: up, filled, 76% on S, 19% on Mo, 5% on Ni", "0.39: up, filled, 57% on Mo, 40% on S", "1.51: up, empty, 59% on Mo, 35% on S, 5% on Ni", "1.56: up, empty, 48% on Mo, 35% on S, 16% on Ni", "2.20: up, empty, 52% on Mo, 33% on S, 15% on Ni", "0.21: down, filled, 76% on S, 18% on Mo, 5% on Ni", "0.39: down, filled, 57% on Mo, 40% on S", "1.51: down, empty, 59% on Mo, 35% on S, 5% on Ni", "1.56: down, empty, 48% on Mo, 35% on S, 16% on Ni", "2.20: down, empty, 52% on Mo, 33% on S, 14% on Ni"], "r²SCAN+rVV10 with spin–orbit coupling": ["0.21 (×2): filled", "0.40 (×2): filled", "0.99 (×2): empty", "1.06 (×2): empty", "1.42 (×2): empty"]}, "nearest_atoms": ["Ni 0.00 0.00 0.24", "S -1.88 -1.09 1.27", "S 1.19 -1.21 1.63", "S -0.45 1.64 1.63", "S 1.05 -1.12 -1.36", "S -0.45 1.47 -1.36", "S -2.21 -1.28 -1.77", "Mo 2.75 -0.29 0.10", "Mo 1.12 2.53 0.10", "Mo -3.63 -0.29 -0.14", "Mo -2.06 -3.00 -0.14", "Mo -2.07 2.51 0.03", "Mo 1.14 -3.05 0.03", "S 2.72 1.57 1.63", "S 2.68 1.55 -1.45"], "next_states_found": [{"higher_by_eV": {"HSE06": 0.02}, "net_spin_μB": 2, "structure": "One Ni lies 0.22 Å along the normal and 0.51 Å sideways from a site of Mo, with 5 S at 2.19 (×2), 2.21 (×2) and 2.41 Å and 4 Mo at 2.78 (×2) and 3.26 (×2) Å. From it, that site's other neighbours are 1 S at 3.24 Å."}, {"higher_by_eV": {"HSE06": 0.04}, "net_spin_μB": 4, "structure": "One Ni lies 0.12 Å sideways from a site of Mo, with 6 S at 2.39 (×4) and 2.42 (×2) Å and 6 Mo at 3.06 (×2), 3.22 (×2) and 3.27 (×2) Å."}]}, {"charge": -1, "method": "HSE06", "net_spin_μB": 5, "structure": "One Ni lies on a site of Mo, with 6 S at 2.40 Å and 6 Mo at 3.19 Å.", "largest_moments_μB": ["Ni 1.55", "Mo 0.32", "Mo 0.32", "Mo 0.32", "Mo 0.32", "Mo 0.32", "Mo 0.32"], "Bader_charges_e": ["Ni +0.77"], "one_electron_levels_in_the_gap_eV": {"HSE06": ["0.24 (×2): up, filled, 82% on S, 13% on Ni, 6% on Mo", "0.57 (×2): up, filled, 55% on Mo, 40% on S, 6% on Ni", "0.65: up, filled, 63% on Mo, 32% on S, 5% on Ni", "1.87 (×3): down, empty, 56% on Mo, 33% on S, 11% on Ni"], "r²SCAN+rVV10 with spin–orbit coupling": ["0.31: filled", "0.46: filled", "0.56: filled", "0.78 (×2): filled", "1.14: empty", "1.23: empty", "1.33: empty", "1.63 (×2): empty"]}, "charge_correction_eV": 0.78, "nearest_atoms": ["Ni 0.00 0.00 0.00", "S 0.00 1.84 1.53", "S 0.00 1.84 -1.53", "S 1.60 -0.92 1.53", "S -1.60 -0.92 1.53", "S -1.60 -0.92 -1.53", "S 1.60 -0.92 -1.53", "Mo -1.58 2.77 0.00", "Mo 1.61 -2.75 0.00", "Mo 3.19 -0.02 0.00", "Mo 1.58 2.77 0.00", "Mo -3.19 -0.02 0.00", "Mo -1.61 -2.75 0.00"], "next_states_found": [{"higher_by_eV": {"HSE06": 0.16}, "net_spin_μB": 3, "structure": "One Ni lies 0.20 Å along the normal and 0.50 Å sideways from a site of Mo, with 5 S at 2.20 (×2), 2.21 (×2) and 2.53 Å and 4 Mo at 2.80 (×2) and 3.24 (×2) Å. From it, that site's other neighbours are 1 S at 3.22 Å."}, {"higher_by_eV": {"HSE06": 0.17}, "net_spin_μB": 1, "structure": "One Ni lies 0.23 Å along the normal and 0.55 Å sideways from a site of Mo, with 5 S at 2.20 (×4) and 2.40 Å and 4 Mo at 2.75 (×2), 3.25 and 3.31 Å. From it, that site's other neighbours are 1 S at 3.24 Å."}]}, {"charge": -2, "method": "HSE06", "net_spin_μB": 4, "structure": "One Ni lies 0.14 Å sideways from a site of Mo, with 6 S at 2.36 (×2) and 2.41 (×4) Å and 5 Mo at 3.10 (×2), 3.17 (×2) and 3.34 Å.", "largest_moments_μB": ["Ni 1.53", "Mo 0.29", "Mo 0.29", "Mo 0.29", "Mo 0.29", "S 0.19", "S 0.18"], "Bader_charges_e": ["Ni +0.79"], "one_electron_levels_in_the_gap_eV": {"HSE06": ["0.44: up, filled, 80% on S, 14% on Ni, 6% on Mo", "0.54: up, filled, 83% on S, 11% on Ni, 5% on Mo", "0.79: up, filled, 57% on Mo, 37% on S, 6% on Ni", "0.87: up, filled, 51% on Mo, 43% on S, 7% on Ni", "0.98: up, filled, 64% on Mo, 31% on S, 5% on Ni", "1.14: down, filled, 57% on Mo, 35% on S, 8% on Ni", "1.97: down, empty, 62% on Mo, 30% on S, 8% on Ni", "2.16: down, empty, 46% on Mo, 37% on S, 17% on Ni"], "r²SCAN+rVV10 with spin–orbit coupling": ["0.05 (×2): filled", "0.65 (×2): filled", "0.81 (×2): filled", "1.07 (×2): filled", "1.45 (×2): empty"]}, "charge_correction_eV": 3.09, "nearest_atoms": ["Ni 0.00 0.00 0.00", "S 0.14 1.86 -1.51", "S 1.69 -0.81 -1.51", "S 1.69 -0.81 1.51", "S 0.14 1.87 1.51", "S -1.54 -0.89 1.55", "S -1.54 -0.89 -1.55", "Mo -3.10 0.03 0.00", "Mo -1.52 -2.70 0.00", "Mo -1.44 2.82 0.00", "Mo 1.73 -2.66 0.00", "Mo 3.33 0.11 0.00", "Mo 1.76 2.83 0.00"], "next_states_found": [{"higher_by_eV": {"HSE06": 0.01}, "net_spin_μB": 2, "structure": "One Ni lies 0.19 Å along the normal and 0.56 Å sideways from a site of Mo, with 5 S at 2.19 (×4) and 2.55 Å and 4 Mo at 2.76 (×2), 3.23 and 3.31 Å. From it, that site's other neighbours are 1 S at 3.23 Å."}, {"higher_by_eV": {"HSE06": 0.06}, "net_spin_μB": 0, "structure": "One Ni lies 0.24 Å along the normal and 0.56 Å sideways from a site of Mo, with 5 S at 2.19 (×4) and 2.33 Å and 4 Mo at 2.74 (×2) and 3.30 (×2) Å. From it, that site's other neighbours are 1 S at 3.22 Å."}]}], "lowest_neutral_shapes_of_the_search": [{"method": "r²SCAN+rVV10, roughly, in the small cell", "above_the_lowest_eV": 0.0, "net_spin_μB": 0, "structure": "One Ni lies 0.25 Å along the normal and 0.52 Å sideways from a site of Mo, with 5 S at 2.20 (×2), 2.23 (×2) and 2.37 Å and 4 Mo at 2.78 (×2) and 3.28 (×2) Å. From it, that site's other neighbours are 1 S at 3.28 Å."}, {"method": "r²SCAN+rVV10, roughly, in the small cell", "above_the_lowest_eV": 0.23, "net_spin_μB": 4, "structure": "One Ni lies 0.13 Å sideways from a site of Mo, with 6 S at 2.38 (×4) and 2.44 (×2) Å and 6 Mo at 3.06 (×2), 3.23 (×2) and 3.30 (×2) Å."}, {"method": "r²SCAN+rVV10, roughly, in the small cell", "above_the_lowest_eV": 0.75, "net_spin_μB": 0, "structure": "One Ni lies 0.67 Å sideways from a site of Mo, with 6 S at 2.21 (×4), 2.46 and 2.49 Å and 3 Mo at 2.70 (×2) and 3.34 Å. Of the host's atoms, these have drawn together: S–S from 3.11 to 2.14 Å."}], "run_times": ["r²SCAN+rVV10 single point in our DFT code (48 atoms): 16 s on 4 vCPUs (AMD EPYC).", "r²SCAN+rVV10 rough relaxations of the search, up to eight in turn, in our DFT code, 23 runs (48 atoms): 65 to 1,953 s each on 4 vCPUs (AMD EPYC, Intel Xeon).", "relaxations with a learned potential, and not DFT (48 atoms): 5 s on one shared H100.", "relaxations with the learned potential PET-MAD, and not DFT (48 atoms): 103 s on 16 vCPUs (AMD EPYC).", "r²SCAN+rVV10 single point in our DFT code, 7 runs (108 atoms): 25 to 104 s each on 16 vCPUs (AMD EPYC).", "r²SCAN+rVV10 relaxation in our DFT code, 21 runs (108 atoms): 57 to 507 s each on 16 vCPUs (AMD EPYC).", "HSE06 single point in our DFT code (108 atoms): 13 s on one H200.", "HSE06 relaxation in our DFT code, 24 runs (108 atoms): 12 to 30 s each on one H200.", "HSE06 relaxation in our DFT code (108 atoms): 388 s on 16 vCPUs (AMD EPYC).", "HSE06 search for a lower electronic state in our DFT code, 5 runs (108 atoms): 41 to 61 s each on one H200.", "r²SCAN+rVV10 search for a lower electronic state in our DFT code, 6 runs (108 atoms): 248 to 468 s each on 16 vCPUs (AMD EPYC, Intel Xeon).", "screened hybrid single point in our DFT code (108 atoms): 22 s on one H200.", "screened hybrid single point with a search for a lower electronic state in our DFT code, 5 runs (108 atoms): 29 to 83 s each on one H200.", "rev-vdW-DF2 single point in our DFT code (108 atoms): 21 s on 16 vCPUs (AMD EPYC).", "rev-vdW-DF2 relaxation with a search for a lower electronic state in our DFT code, 5 runs (108 atoms): 55 to 245 s each on 16 vCPUs (AMD EPYC).", "r²SCAN+rVV10 spin–orbit single point in our DFT code (108 atoms): 10 s on one H200.", "r²SCAN+rVV10 spin–orbit single point with a search for a lower electronic state in our DFT code, 5 runs (108 atoms): 16 to 34 s each on one H200.", "HSE06 search for a lower electronic state in our DFT code, 3 runs (108 atoms): 683 to 1,618 s each on 32 vCPUs (AMD EPYC, Intel Xeon).", "HSE06 search for a lower electronic state in our DFT code (108 atoms): 130 s on one H100."]}